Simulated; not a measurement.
{"molecule": "FeH(CO)3", "what": "How tricarbonylhydridoiron ionises, takes up an electron and breaks into ions, in the gas", "formula": "C3HFeO3", "ligands": {"CO": "carbonyl"}, "about": "Each species is calculated as one molecule in vacuum, in its lowest form found. Molecules are chosen to fill series, and some have never been made.", "series": ["The ions of MH(CO)3, in the gas", "The ions of Fe(CO)3X, in the gas", "The ions of FeHₙ(CO)3, in the gas", "The ions of FeH(CO)ₙ, in the gas", "Ions by the loss of H from MH(CO)3, in the gas", "Ions by the loss of X from Fe(CO)3X, in the gas", "Ions by the loss of H from FeH(CO)ₙ, in the gas", "Ions by the loss of CO from MH(CO)3, in the gas", "Ions by the loss of CO from Fe(CO)3X, in the gas", "Ions by the loss of CO from FeHₙ(CO)3, in the gas", "Ions by the loss of CO from FeH(CO)ₙ, in the gas"], "method": {"program": "PySCF 2.15.1, with density fitting. Our own code converges most of its orbitals, by direct minimisation, moves the atoms, and does some of its sums in a faster order.", "structures": "Relaxed in ωB97X-D3(BJ) and def2-TZVP (def2-SVP on C and H past 12 atoms), with core potentials beyond Kr, and with diffuse s and p functions for an anion. Differences of its forces gave the harmonic vibrations. Hirshfeld's charges and spins rest on spherical, spin-restricted Hartree–Fock atoms in their ground configurations, with fractional fillings.", "search": "A neutral's shapes, conformers and spins were searched with the learned potential OrbMol-v2, and then with DFT. Each ion was relaxed in its likely spins, first in def2-SVP, from the neutral's structure, from forms that the potential proposed and, with up to 8 atoms, from stretched and bent ones. It's the lowest form that any start reached, even if its bonds changed. Other isomers weren't searched for, and may lie lower.", "energies": "Differences of single points on those structures, with all electrons and scalar relativity (X2C), in x2c-TZVPPall with diffuse s, p and d functions (on H, x2c-TZVPall with a diffuse s). Each electronic state is the lowest found in ωB97X-D3(BJ), and the other methods start from it. Open shells are unrestricted, and so is a singlet where that was found to lower it. The main method is ωB97M-V, whose VV10 term is added after convergence, and B2GP-PLYP is a double hybrid. Each species has the spin that is lowest in ωB97M-V, unless all three other functionals put another lower. PBE0, and r²SCAN more so, tend to spread a hole or an extra electron too widely, which makes such ions too stable. An anion counts only if it holds its electron, in ωB97M-V and at its own structure, since the energy of one that doesn't depends on the basis.", "CCSD(T)": "On BHandHLYP's determinant of the same state, in x2c-QZVPPall with diffuse s to f functions (on H, x2c-TZVPPall with diffuse s and p). The empty orbitals are cut to the natural ones with fillings over about 10⁻⁴, and MP2 adds the rest. The valence is correlated, with the outer core of groups 1 to 12 and the filled d shell of groups 13 and 14. It isn't extrapolated to a complete basis.", "shared_terms": "Every method's value includes the same spin–orbit shift, from two-component X2C with Boettger's screening, in a split-valence basis, with 30% exact and 70% non-collinear Slater exchange, whose spin part is scaled where a transition metal's spin would otherwise change. In tests that scaling itself lowered a state by up to 0.14 eV (2% of an ionisation energy), and which states had it isn't recorded. The shift can also miss much of a degenerate level's lowering, which matters most in small radicals of heavy metals. Adiabatic values and thresholds are for 0 K, with the same unscaled zero-point energies. Vertical ones have none. An affinity is positive where the anion lies below the neutral.", "neutrals_whose_search_was_refined_in_PBE0-D3(BJ)_in_dft": ["Fe(CO)3", "FeH(CO)2", "CO"]}, "checks_against_measurements": ["On 24 measured vertical ionisation energies of transition metals' compounds (d⁰ and d¹⁰ halides and oxides, metallocenes and two carbonyls), ωB97M-V is off by a mean of 0.22 eV (2.3%), which passes the limit of 5% that was set beforehand, as do its trends. It had no case like this one, so this counts as unchecked.", "On 23 measured adiabatic ionisation energies of transition metals' compounds (small oxides, carbonyls, Cp compounds and three monofluorides), ωB97M-V is off by a mean of 0.22 eV (2.9%), which passes the limit of 5% that was set beforehand, as do its trends. It had no case like this one, so this counts as unchecked.", "On 36 measured adiabatic electron affinities of transition metals' compounds (mostly oxides and carbonyls, with only two halides), ωB97M-V is off by a mean of 0.20 eV (9.8%), which passes the limit of 12% that was set beforehand, as do its trends. It had no case like this one, so this counts as unchecked.", "On 14 measured vertical detachment energies (two thirds of them of metal halides' closed-shell anions), ωB97M-V is off by a mean of 0.13 eV (2.7%), but that is too few to judge. It gave no value for 1 more. Its mean signed error is -2.0%, and its largest is 0.22 eV. Its differences between related molecules are 17% off, and 5 of the 5 that are clearly not zero have the right sign. The other methods' mean errors are PBE0-D3(BJ) 11.1% on 14, r²SCAN-D4 15.0% on 14, B2GP-PLYP-D3(BJ) 5.4% on 14, CCSD(T) 1.2% on 14.", "On 16 measured thresholds of dissociative ionisation (of halomethanes, three hydrides and three carbonyls), ωB97M-V is off by a mean of 0.25 eV (2.1%), which passes the limit of 3% that was set beforehand, as do its trends. It had no case like this one, so this counts as unchecked.", "Vertical affinities and the other thresholds have no check of their own."], "check_of_the_search": "120 of these molecules, of up to 25 atoms, were drawn at random and calculated again from other starts, with twice the search. Of 63 main-group ones, 59 kept their ionisation energies and adiabatic affinity within 0.05 eV (about 0.5% of an ionisation energy), and in 1 a value changed by over 0.2 eV or only one search found the ion. Of 57 with a transition metal, 54 kept their ionisation energies and adiabatic affinity within 0.05 eV (about 0.5% of an ionisation energy), and in none a value changed by over 0.2 eV or only one search found the ion.", "check_in_a_second_code": "Psi4 1.11 repeated ωB97M-V's single points for 56 small molecules drawn at random, from its own first guess and with no search for the electronic state. Of 99 adiabatic ionisation energies and affinities, 88 agree within 0.02 eV (about 0.2% of an ionisation energy, or 1% of an affinity), and 9 differ by over 0.1 eV. In 8 of those Psi4's total energies are the higher, as they would be if it stopped in a higher state. The median difference is 0.3 meV. ", "doubts": ["Some of these results are doubtful; see the notes after them."], "ionisation": {"vertical_ionisation_energy": {"eV": {"ωB97M-V": 7.92, "PBE0-D3(BJ)": 8.07, "r²SCAN-D4": 8.53, "B2GP-PLYP-D3(BJ)": 8.56, "CCSD(T)": 8.14}, "agreement": "They agree on its sign, and span 0.64 eV (8% of ωB97M-V's).", "of_which_eV": {"spin–orbit": 0.0}}, "adiabatic_ionisation_energy": {"eV": {"ωB97M-V": 7.45, "PBE0-D3(BJ)": 7.76, "r²SCAN-D4": 8.35, "B2GP-PLYP-D3(BJ)": 8.37, "CCSD(T)": 7.87}, "agreement": "They agree on its sign, and span 0.92 eV (12% of ωB97M-V's).", "of_which_eV": {"zero-point": -0.03, "spin–orbit": 0.0}}, "the_ion's_relaxation_from_the_neutral's_structure_in_ωB97M-V_eV": -0.44, "the_orbital_that_is_emptied_in_ωB97M-V": {"percent_on": {"Fe 3d": 88, "O 2p": 6, "C 2p": 6}, "rms_radius_Å": 1.1, "without_that_electron_it_is_a": "triplet"}}, "attachment": {"vertical_electron_affinity": {"eV": {"ωB97M-V": 0.96, "PBE0-D3(BJ)": 1.2, "r²SCAN-D4": 1.35, "B2GP-PLYP-D3(BJ)": 1.26, "CCSD(T)": 1.14}, "agreement": "They agree on its sign, and span 0.39 eV (41% of ωB97M-V's).", "of_which_eV": {"spin–orbit": 0.0}}, "adiabatic_electron_affinity": {"eV": {"ωB97M-V": 1.53, "PBE0-D3(BJ)": 1.7, "r²SCAN-D4": 1.93, "B2GP-PLYP-D3(BJ)": 0.75, "CCSD(T)": 1.74}, "agreement": "They agree on its sign, and span 1.18 eV (77% of ωB97M-V's).", "of_which_eV": {"zero-point": 0.1, "spin–orbit": 0.0}}, "anion's_vertical_detachment_energy": {"eV": {"ωB97M-V": 2.68, "PBE0-D3(BJ)": 2.83, "r²SCAN-D4": 3.02, "B2GP-PLYP-D3(BJ)": 2.48, "CCSD(T)": 2.85}, "agreement": "They agree on its sign, and span 0.54 eV (20% of ωB97M-V's).", "of_which_eV": {"spin–orbit": 0.0}}, "the_ion's_relaxation_from_the_neutral's_structure_in_ωB97M-V_eV": -0.47, "the_extra_electron's_orbital_in_the_relaxed_anion_in_ωB97M-V": {"percent_on": {"Fe 3d": 42, "C 2p": 26, "O 2p": 17, "H 1s": 8}, "rms_radius_Å": 1.8, "without_that_electron_it_is_a": "quartet"}}, "breaking": {"a_threshold_is": "The least energy that an electron has to bring, for two parts at rest in their lowest forms. An ion can appear later than that, since no barrier or rate of breaking is calculated, and attachment happens only at the molecule's resonances, which aren't calculated either. A negative threshold means that the step gives out energy. To break a bond into neutrals or an ion pair, an electron usually has to excite the molecule first, which can take several eV more than the energy given. Only the breaks that are listed were calculated, and another, such as one within a ligand or the loss of H2 or HX, may need less.", "breaks": [{"parts": [{"species": "Fe(CO)3", "name": "tricarbonyliron", "spins": {"Fe(CO)3": "triplet", "Fe(CO)3⁺": "quartet", "Fe(CO)3⁻": "doublet"}, "in_ωB97M-V_eV": {"adiabatic ionisation energy": 6.62, "adiabatic electron affinity": 1.36}}, {"species": "H", "name": "hydrogen atom", "spins": {"H": "doublet", "H⁺": "singlet", "H⁻": "singlet"}, "in_ωB97M-V_eV": {"adiabatic ionisation energy": 13.45, "adiabatic electron affinity": 0.76}}], "thresholds": [{"bond dissociation energy at 0 K": "FeH(CO)3 → Fe(CO)3 + H", "eV": {"ωB97M-V": 2.66, "PBE0-D3(BJ)": 2.51, "r²SCAN-D4": 2.59, "B2GP-PLYP-D3(BJ)": 2.75, "CCSD(T)": 2.71}, "agreement": "They agree on its sign, and span 0.24 eV (9% of ωB97M-V's).", "of_which_eV": {"zero-point": -0.23, "spin–orbit": 0.0}}, {"dissociative ionisation": "e⁻ + FeH(CO)3 → Fe(CO)3⁺ + H + 2 e⁻", "eV": {"ωB97M-V": 9.28, "PBE0-D3(BJ)": 9.56, "r²SCAN-D4": 10.43, "B2GP-PLYP-D3(BJ)": 10.06, "CCSD(T)": 9.88}, "agreement": "They agree on its sign, and span 1.15 eV (12% of ωB97M-V's).", "of_which_eV": {"zero-point": -0.26, "spin–orbit": 0.0}, "dissociation_energy_of_FeH(CO)3⁺_into_these_in_ωB97M-V_eV": 1.83}, {"dissociative ionisation": "e⁻ + FeH(CO)3 → Fe(CO)3 + H⁺ + 2 e⁻", "eV": {"ωB97M-V": 16.11, "PBE0-D3(BJ)": 16.15, "r²SCAN-D4": 16.2, "B2GP-PLYP-D3(BJ)": 16.33, "CCSD(T)": 16.31}, "agreement": "They agree on its sign, and span 0.22 eV (1% of ωB97M-V's).", "of_which_eV": {"zero-point": -0.23, "spin–orbit": 0.0}, "dissociation_energy_of_FeH(CO)3⁺_into_these_in_ωB97M-V_eV": 8.66}, {"dissociative attachment": "e⁻ + FeH(CO)3 → Fe(CO)3⁻ + H", "eV": {"ωB97M-V": 1.3, "PBE0-D3(BJ)": 0.93, "r²SCAN-D4": 0.68, "B2GP-PLYP-D3(BJ)": 1.27, "CCSD(T)": 0.97}, "agreement": "They agree on its sign, and span 0.62 eV (48% of ωB97M-V's).", "of_which_eV": {"zero-point": -0.23, "spin–orbit": 0.0}, "dissociation_energy_of_FeH(CO)3⁻_into_these_in_ωB97M-V_eV": 2.83}, {"dissociative attachment": "e⁻ + FeH(CO)3 → Fe(CO)3 + H⁻", "eV": {"ωB97M-V": 1.9, "PBE0-D3(BJ)": 1.93, "r²SCAN-D4": 1.92, "B2GP-PLYP-D3(BJ)": 2.24, "CCSD(T)": 1.99}, "agreement": "They agree on its sign, and span 0.34 eV (18% of ωB97M-V's).", "of_which_eV": {"zero-point": -0.23, "spin–orbit": 0.0}, "dissociation_energy_of_FeH(CO)3⁻_into_these_in_ωB97M-V_eV": 3.43}, {"ion pair": "e⁻ + FeH(CO)3 → Fe(CO)3⁺ + H⁻ + e⁻", "eV": {"ωB97M-V": 8.52, "PBE0-D3(BJ)": 8.98, "r²SCAN-D4": 9.75, "B2GP-PLYP-D3(BJ)": 9.55, "CCSD(T)": 9.15}, "agreement": "They agree on its sign, and span 1.23 eV (14% of ωB97M-V's).", "of_which_eV": {"zero-point": -0.26, "spin–orbit": 0.0}}]}, {"parts": [{"species": "FeH(CO)2", "name": "dicarbonylhydridoiron", "spins": {"FeH(CO)2": "quartet", "FeH(CO)2⁺": "triplet", "FeH(CO)2⁻": "triplet"}, "in_ωB97M-V_eV": {"adiabatic ionisation energy": 7.32, "adiabatic electron affinity": 1.48}}, {"species": "CO", "name": "carbon monoxide", "spins": {"CO": "singlet", "CO⁺": "doublet"}, "in_ωB97M-V_eV": {"adiabatic ionisation energy": 14.21}, "notes": ["No form of CO⁻ was found that holds its electron and lies less than 1 eV above CO, in ωB97X-D3(BJ) and without zero-point energy."]}], "thresholds": [{"bond dissociation energy at 0 K": "FeH(CO)3 → FeH(CO)2 + CO", "eV": {"ωB97M-V": 1.3, "PBE0-D3(BJ)": 1.63, "r²SCAN-D4": 2.25, "B2GP-PLYP-D3(BJ)": 2.49, "CCSD(T)": 1.86}, "agreement": "They agree on its sign, and span 1.19 eV (92% of ωB97M-V's).", "of_which_eV": {"zero-point": -0.21, "spin–orbit": 0.0}}, {"dissociative ionisation": "e⁻ + FeH(CO)3 → FeH(CO)2⁺ + CO + 2 e⁻", "eV": {"ωB97M-V": 8.63, "PBE0-D3(BJ)": 9.08, "r²SCAN-D4": 9.79, "B2GP-PLYP-D3(BJ)": 9.66, "CCSD(T)": 9.12}, "agreement": "They agree on its sign, and span 1.16 eV (13% of ωB97M-V's).", "of_which_eV": {"zero-point": -0.16, "spin–orbit": 0.0}, "dissociation_energy_of_FeH(CO)3⁺_into_these_in_ωB97M-V_eV": 1.17}, {"dissociative ionisation": "e⁻ + FeH(CO)3 → FeH(CO)2 + CO⁺ + 2 e⁻", "eV": {"ωB97M-V": 15.52, "PBE0-D3(BJ)": 15.6, "r²SCAN-D4": 16.08, "B2GP-PLYP-D3(BJ)": 16.52, "CCSD(T)": 15.86}, "agreement": "They agree on its sign, and span 1.00 eV (6% of ωB97M-V's).", "of_which_eV": {"zero-point": -0.2, "spin–orbit": 0.0}, "dissociation_energy_of_FeH(CO)3⁺_into_these_in_ωB97M-V_eV": 8.07}, {"dissociative attachment": "e⁻ + FeH(CO)3 → FeH(CO)2⁻ + CO", "eV": {"ωB97M-V": -0.18, "PBE0-D3(BJ)": -0.08, "r²SCAN-D4": 0.05, "B2GP-PLYP-D3(BJ)": 0.89, "CCSD(T)": -0.01}, "agreement": "They disagree on its sign, and span 1.07 eV (594% of ωB97M-V's).", "of_which_eV": {"zero-point": -0.2, "spin–orbit": 0.0}, "dissociation_energy_of_FeH(CO)3⁻_into_these_in_ωB97M-V_eV": 1.35}, {"ion pair": "e⁻ + FeH(CO)3 → FeH(CO)2⁻ + CO⁺ + e⁻", "eV": {"ωB97M-V": 14.04, "PBE0-D3(BJ)": 13.9, "r²SCAN-D4": 13.89, "B2GP-PLYP-D3(BJ)": 14.91, "CCSD(T)": 13.99}, "agreement": "They agree on its sign, and span 1.02 eV (7% of ωB97M-V's).", "of_which_eV": {"zero-point": -0.2, "spin–orbit": 0.0}}]}], "notes": ["In ωB97M-V the lowest dissociative ionisation here is e⁻ + FeH(CO)3 → FeH(CO)2⁺ + CO + 2 e⁻, at 8.63 eV. It's the lowest in the other methods too.", "In ωB97M-V the lowest dissociative attachment here is e⁻ + FeH(CO)3 → FeH(CO)2⁻ + CO, at -0.18 eV. It's the lowest in the other methods too."]}, "structures": [{"species": "FeH(CO)3", "spin": "doublet", "⟨S²⟩_in_ωB97M-V": 0.78, "spins_relaxed": ["doublet", "quartet"], "starts_relaxed": {"by the learned potential": 22, "by DFT": 11}, "in_ωB97X-D3(BJ)": {"parts": [{"part": "Fe", "count": 1, "Hirshfeld_charge_e": 0.05, "Hirshfeld_spin": 1.12}, {"part": "H", "count": 1, "distances_Å": {"Fe–H": 1.552}, "Hirshfeld_charge_e": -0.08, "Hirshfeld_spin": -0.02}, {"part": "CO", "count": 2, "distances_Å": {"Fe–C": 1.823}, "Hirshfeld_charge_e": 0.02, "Hirshfeld_spin": -0.03}, {"part": "CO", "count": 1, "distances_Å": {"Fe–C": 1.82}, "Hirshfeld_charge_e": -0.01, "Hirshfeld_spin": -0.05}], "angles_degrees": {"C–Fe–C": [100, 160], "C–Fe–H": [80, 180]}, "zero_point_energy_eV": 0.87, "harmonic_wavenumbers_cm⁻¹": "82 83 85 267 337 361 422 462 474 527 596 609 626 775 1872 2124 2128 2208", "atoms_Å": "Fe 0.000 0.000 0.000; H -1.489 0.220 -0.381; C -0.510 1.133 1.333; O -0.902 1.838 2.132; C 1.747 -0.255 0.445; O 2.839 -0.414 0.722; C -0.108 -1.045 -1.490; O -0.253 -1.676 -2.422"}}, {"species": "FeH(CO)3⁺", "spin": "triplet", "⟨S²⟩_in_ωB97M-V": 2.05, "spins_relaxed": ["singlet", "triplet", "quintet"], "electronic_energies_of_other_low_spins_over_this_one_eV": {"singlet": {"ωB97M-V": 0.48, "PBE0-D3(BJ)": 0.48, "r²SCAN-D4": 0.31, "B2GP-PLYP-D3(BJ)": 0.55, "note": "This is a mixture of spins (⟨S²⟩ is 0.91 in ωB97M-V), so the pure singlet's gap may differ much. It's probably about twice as large."}}, "starts_relaxed": {"by the learned potential": 40, "by DFT": 19}, "in_ωB97X-D3(BJ)": {"parts": [{"part": "Fe", "count": 1, "Hirshfeld_charge_e": 0.34, "Hirshfeld_spin": 2.1}, {"part": "H", "count": 1, "distances_Å": {"Fe–H": 1.521}, "Hirshfeld_charge_e": -0.01, "Hirshfeld_spin": -0.05}, {"part": "CO", "count": 1, "distances_Å": {"Fe–C": 1.893}, "Hirshfeld_charge_e": 0.2, "Hirshfeld_spin": -0.04}, {"part": "CO", "count": 1, "distances_Å": {"Fe–C": 2.057}, "Hirshfeld_charge_e": 0.26, "Hirshfeld_spin": 0.01}, {"part": "CO", "count": 1, "distances_Å": {"Fe–C": 1.912}, "Hirshfeld_charge_e": 0.21, "Hirshfeld_spin": -0.02}], "angles_degrees": {"C–Fe–C": [98, 101, 162], "C–Fe–H": [79, 83, 180]}, "zero_point_energy_eV": 0.841, "harmonic_wavenumbers_cm⁻¹": "65 89 96 243 288 303 317 338 352 387 438 481 526 777 1966 2276 2299 2331", "atoms_Å": "Fe 0.000 0.000 0.000; H -1.272 0.668 -0.498; C -0.404 1.148 1.451; O -0.707 1.851 2.268; C 1.720 -0.897 0.682; O 2.653 -1.385 1.050; C -0.105 -0.900 -1.683; O -0.226 -1.389 -2.682"}}, {"species": "FeH(CO)3⁻", "spin": "triplet", "⟨S²⟩_in_ωB97M-V": 2.09, "spins_relaxed": ["singlet", "triplet"], "electronic_energies_of_other_low_spins_over_this_one_eV": {"singlet": {"ωB97M-V": 0.29, "PBE0-D3(BJ)": 0.25, "r²SCAN-D4": 0.09, "B2GP-PLYP-D3(BJ)": -0.49, "note": "This is a mixture of spins (⟨S²⟩ is 0.55 in ωB97M-V), so the pure singlet's gap may differ much."}}, "starts_relaxed": {"by the learned potential": 34, "by DFT": 15}, "in_ωB97X-D3(BJ)": {"parts": [{"part": "Fe", "count": 1, "Hirshfeld_charge_e": -0.18, "Hirshfeld_spin": 1.98}, {"part": "H", "count": 1, "distances_Å": {"Fe–H": 1.653}, "Hirshfeld_charge_e": -0.23, "Hirshfeld_spin": 0.02}, {"part": "CO", "count": 3, "distances_Å": {"Fe–C": 1.817}, "Hirshfeld_charge_e": -0.2, "Hirshfeld_spin": 0.0}], "angles_degrees": {"C–Fe–C": [99], "C–Fe–H": [119]}, "zero_point_energy_eV": 0.768, "harmonic_wavenumbers_cm⁻¹": "68 69 83 204 205 328 413 413 437 487 487 561 561 570 1526 1957 1957 2065", "atoms_Å": "Fe 0.000 0.000 0.000; H -0.847 -1.007 1.000; C -0.373 1.778 0.024; O -0.599 2.912 0.026; C 1.806 0.095 0.175; O 2.955 0.170 0.272; C -0.088 -0.275 -1.794; O -0.137 -0.435 -2.938"}}], "notes_on_the_results": {"doubts": ["ωB97M-V is 0.63 eV from CCSD(T) for e⁻ + FeH(CO)3 → Fe(CO)3⁺ + H⁻ + e⁻ (and over 0.35 eV for the adiabatic ionisation energy and 3 more thresholds), so the main value is unsure.", "CCSD(T) is unsure, since its triples move it by 1.01 eV for e⁻ + FeH(CO)3 → Fe(CO)3⁺ + H⁻ + e⁻ (and over 0.6 eV for the adiabatic ionisation energy and 4 more thresholds).", "The double hybrid lies 0.88 eV outside the other functionals' range for e⁻ + FeH(CO)3 → FeH(CO)2⁻ + CO⁺ + e⁻ (and over 0.6 eV for the adiabatic electron affinity and 1 more threshold). Either side may be wrong, as where one determinant describes a species badly.", "The methods disagree on the spin of FeH(CO)3⁻: the singlet is lower in B2GP-PLYP-D3(BJ), by up to 0.49 eV. The relaxed FeH(CO)3⁻ is taken as the triplet in every method.", "In the reference determinant of CCSD(T), FeH(CO)3⁻ is a mixture of spins (⟨S²⟩ is 2.52, against 2.00 for a pure triplet), which makes CCSD(T) and B2GP-PLYP-D3(BJ) less sure.", "In the reference determinant of CCSD(T), Fe(CO)3 is a mixture of spins (⟨S²⟩ is 2.20, against 2.00 for a pure triplet), which makes CCSD(T) and B2GP-PLYP-D3(BJ) less sure.", "The methods disagree on the spin of Fe(CO)3⁻: the quartet is lower in B2GP-PLYP-D3(BJ), by up to 0.21 eV. The relaxed Fe(CO)3⁻ is taken as the doublet in every method.", "In the reference determinant of CCSD(T), Fe(CO)3⁻ is a mixture of spins (⟨S²⟩ is 1.29, against 0.75 for a pure doublet), which makes CCSD(T) and B2GP-PLYP-D3(BJ) less sure.", "The methods disagree on the spin of FeH(CO)2: the doublet is lower in r²SCAN-D4 and B2GP-PLYP-D3(BJ), by up to 0.33 eV. The relaxed FeH(CO)2 is taken as the quartet in every method.", "In the reference determinant of B2GP-PLYP-D3(BJ), FeH(CO)2 is a mixture of spins (⟨S²⟩ is 4.09, against 3.75 for a pure quartet), which makes B2GP-PLYP-D3(BJ) less sure.", "The quintet of FeH(CO)2⁺ lies too close to its triplet to be sure of its spin.", "In the reference determinant of B2GP-PLYP-D3(BJ), FeH(CO)2⁺ is a mixture of spins (⟨S²⟩ is 2.18, against 2.00 for a pure triplet), which makes B2GP-PLYP-D3(BJ) less sure.", "FeH(CO)2⁺ keeps 1 imaginary mode, of up to 329i cm⁻¹, which pushing the atoms that way didn't remove.", "In ωB97M-V, FeH(CO)2⁻ is a mixture of spins (⟨S²⟩ is 2.54, against 2.00 for a pure triplet), and no energy is corrected for that.", "In the reference determinant of B2GP-PLYP-D3(BJ), FeH(CO)3 at the anion's structure is a mixture of spins (⟨S²⟩ is 4.06, against 3.75 for a pure quartet), which makes B2GP-PLYP-D3(BJ) less sure.", "In B2GP-PLYP-D3(BJ) the vertical affinity is above the adiabatic one, by up to 0.61 eV in electronic energy, which a method's own lowest structures and states couldn't give. These are single points on ωB97X-D3(BJ)'s, so at least one of the two values is poor there."]}, "run_times": ["search over shapes, conformers and spins, with the learned potential OrbMol-v2 (8 atoms): 30 s on 4 vCPUs (AMD EPYC).", "ωB97X-D3(BJ) relaxations of a neutral species, with its vibrations, and its single points in four functionals and with spin–orbit coupling, and its ions at that structure, its Hartree–Fock orbitals and its dipole in small fields, in PySCF, 2 runs (7 to 8 atoms): 1,096 to 1,830 s each on 8 vCPUs (AMD EPYC).", "CCSD(T) in a quadruple-zeta basis, in PySCF, 6 runs (8 atoms): 1,423 to 3,297 s each on 32 vCPUs (AMD EPYC, Intel Xeon).", "search over the ions' shapes, conformers and spins, with the learned potential OrbMol-v2, 3 runs (6 to 8 atoms): 39 to 45 s each on 4 vCPUs (AMD EPYC).", "ωB97X-D3(BJ) relaxations of a cation, with its vibrations, and its single points in four functionals and with spin–orbit coupling, in PySCF, 2 runs (7 to 8 atoms): 1,305 to 2,299 s each on 8 vCPUs (AMD EPYC).", "ωB97X-D3(BJ) relaxations of an anion, with its vibrations, and its single points in four functionals and with spin–orbit coupling, in PySCF, 2 runs (7 to 8 atoms): 2,676 to 3,032 s each on 8 vCPUs (AMD EPYC).", "CCSD(T) in a quadruple-zeta basis, in PySCF, 12 runs (6 to 7 atoms): 543 to 4,095 s each on 16 vCPUs (AMD EPYC, Intel Xeon).", "ωB97X-D3(BJ) relaxations of a neutral species, with its vibrations, and its single points in four functionals and with spin–orbit coupling, and its ions at that structure, its Hartree–Fock orbitals and its dipole in small fields, in PySCF, 3 runs (1 to 6 atoms): 6 to 904 s each on 4 vCPUs (AMD EPYC).", "CCSD(T) in a quadruple-zeta basis, in PySCF, 5 runs (1 to 2 atoms): 4 to 11 s each on 4 vCPUs (AMD EPYC).", "ωB97X-D3(BJ) relaxations of a cation, with its vibrations, and its single points in four functionals and with spin–orbit coupling, in PySCF, 3 runs (1 to 6 atoms): 4 to 1,118 s each on 4 vCPUs (AMD EPYC, Intel Xeon).", "ωB97X-D3(BJ) relaxations of an anion, with its vibrations, and its single points in four functionals and with spin–orbit coupling, in PySCF, 2 runs (1 to 6 atoms): 4 to 1,570 s each on 4 vCPUs (AMD EPYC).", "ωB97X-D3(BJ) relaxations of an anion, in PySCF (2 atoms): 14 s on 4 vCPUs (AMD EPYC)."]}